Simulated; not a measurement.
{"formula": "Ni5ZnAl4", "space_group": "P4/mmm", "property": "relaxed structure and formation energy", "method": {"name": "r²SCAN", "program": "dft", "known_error": "On alloys and other crystals with few anions or none in our tests, it missed measured formation enthalpies by 0.05 eV per atom and volumes by 1.5% on average. Its competing phases and elements may have used any of our builds. Put on one zero, their energies agreed within 0.13 meV per atom in nine of ten, but about one magnetic run in fifty ended in another state."}, "notes": ["A learned potential took the relaxation's first steps, and DFT finished it. No distortion of lower symmetry was looked for, except any that an order of spins or orbitals brings, so the crystal may be unstable against one.", "The hull is built from a list of measured and predicted phases of these elements, in the same method. Most of those were relaxed by a learned potential and then loosely by DFT, which in a few left the potential's cell as it was.", "In our tests the cohesive energies of 22 transition metals missed by 0.4 eV per atom on average, and a compound carries its elements' errors in proportion.", "The states at the Fermi level are averaged over about 0.1 eV.", "A label such as Ni1 counts that element's sites, in the structure's order.", "The formation energy is relative to ferromagnetic fcc Ni, hcp Zn and fcc Al.", "Our list of phases has no other structure of this formula, so none was compared."], "values": {"formation_energy_eV_per_atom": -0.592, "energy_above_hull_meV_per_atom": 1, "cohesive_energy_eV_per_atom": 4.5, "band_gap_eV": 0.0, "states_at_fermi_level_per_eV_per_atom": 0.42, "unenhanced_sommerfeld_coefficient_mJ_per_K2_per_mol_of_atoms": 1.0, "density_g_per_cm3": 6.62, "volume_Å3_per_atom": 11.7, "magnetic_order": "none", "dimensions_of_bonding": 3, "is_polar": false, "nearest_neighbours_Å": {"Ni–Al": 2.45, "Ni–Zn": 2.49}, "neighbours": {"Ni1": "8 Al at 2.48 Å and 6 Ni (4 at 2.86 and 2 at 2.87 Å)", "Ni2": "8 Al at 2.48 Å and 6 Ni (1 at 2.83, 4 at 2.86 and 1 at 2.87 Å)", "Ni3": "4 Al at 2.45 Å, 4 Zn at 2.49 Å and 6 Ni (1 at 2.83, 4 at 2.86 and 1 at 2.92 Å)", "Zn": "8 Ni at 2.49 Å, 2 Al at 2.85 Å and 4 Zn at 2.86 Å", "Al1": "8 Ni at 2.48 Å and 6 Al (4 at 2.86 and 2 at 2.87 Å)", "Al2": "8 Ni (4 at 2.45 and 4 at 2.48 Å), 1 Zn at 2.85 Å and 5 Al (4 at 2.86 and 1 at 2.87 Å)"}, "lowest_mixture_of_other_formulas": [{"formula": "Ni3ZnAl2", "space_group": "P4/mmm", "share_of_atoms": 0.6, "formation_energy_eV_per_atom": -0.537, "structure_is_from": "Alexandria"}, {"formula": "NiAl", "space_group": "Pm-3m", "share_of_atoms": 0.4, "formation_energy_eV_per_atom": -0.676, "structure_is_from": "the Materials Project"}], "energy_above_that_mixture_meV_per_atom": 1}, "structure": {"cell": {"a": 2.859, "c": 14.312}, "sites": [["Ni", "1a", 0, 0, 0], ["Ni", "2g", 0, 0, 0.2005], ["Ni", "2g", 0, 0, 0.3981], ["Zn", "1d", 0.5, 0.5, 0.5], ["Al", "2h", 0.5, 0.5, 0.1003], ["Al", "2h", 0.5, 0.5, 0.301]], "relaxed_in": "r²SCAN", "before_relaxation": {"source": "a calculated one from the Alexandria database", "space_group": "P4/mmm", "cell": {"a": 2.878, "c": 14.607}, "sites": [["Ni", "1a", 0, 0, 0], ["Ni", "2g", 0, 0, 0.1991], ["Ni", "2g", 0, 0, 0.396], ["Zn", "1d", 0.5, 0.5, 0.5], ["Al", "2h", 0.5, 0.5, 0.0995], ["Al", "2h", 0.5, 0.5, 0.299]]}}, "notes_on_the_results": {"notes": ["The relaxed crystal is itself among the listed phases, one from Alexandria.", "No lower state came from starting with parallel or opposed spins."]}, "run_times": {"relaxation_and_ground_state": ["The learned potential PET-OMat, first guess at the structure, which DFT may not use (10 atoms): 11 s on 4 vCPUs (AMD EPYC).", "r²SCAN single point, 10 runs: from 8 s (10 atoms, 288 k-points, light settings) to 29 s (20 atoms, 144 k-points, spin-polarised, light settings) on 4 vCPUs (AMD EPYC), summing to 2.9 min.", "r²SCAN single point (20 atoms, 144 k-points, spin-polarised, light settings): 13 s on 16 vCPUs (AMD EPYC).", "r²SCAN relaxation (10 atoms, 324 k-points, 5 steps): 21 s on 4 vCPUs (AMD EPYC).", "r²SCAN single point with band energies (10 atoms, 392 k-points, bands at 198 k-points): 9 s on 16 vCPUs (AMD EPYC).", "Together these used 20 vCPU-minutes."]}}